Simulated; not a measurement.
{"title": "On GaF₃(01-12) at its fivefold site, one Ga atom takes 2 PEt₃", "sort": "ligand addition", "process": "A model of a step in thermal atomic layer etching. Materials and reagents are varied systematically, so this pair needn't be a known or workable etch.", "surface": "GaF₃(01-12) at its fivefold site. The reacting atom is one of the top Ga atoms, chosen for its low coordination. It starts with 5 F as neighbours, of which no F is terminal.", "notation": "Each energy is that of its equation's right side less the left, so it's negative where energy is released. What isn't in square brackets is a gas. PEt₃ is triethylphosphine.", "series": [{"series": "On fluorides and fluorinated surfaces, a metal atom takes 2 PEt₃", "what_changes": "the surface", "here": "GaF₃(01-12) at its fivefold site"}, {"series": "On GaF₃(01-12) at its fivefold site, one Ga atom takes 2 of a neutral base", "what_changes": "the ligand", "here": "PEt₃"}, {"series": "On GaF₃(01-12) at its fivefold site, one Ga atom takes one PEt₃ after another", "what_changes": "their number", "here": 2}], "method": {"slab": "The slab was cut from the crystal, at r²SCAN+rVV10's lattice, as a stoichiometric and nonpolar one whose ending the learned potential PET-MAD chose. Both its sides were relaxed in r²SCAN+rVV10 before its lowest atoms were held. For this record DFT relaxed all but the 56 held atoms of the slab's 192 (Ga₄₈F₁₄₄), in a periodic cell of 14.21 by 14.21 Å at 86° (2.01 nm²) that is 30 Å high.", "dft": "Plane-wave PAW DFT in our DFT code, with a cutoff of 570 eV (around which the plane waves fade out), the Γ point alone, Gaussian smearing of 0.02 eV and a dipole correction. Each gas is one molecule in a box, at the same cutoff. Structures were converged on r²SCAN+rVV10's own forces, to 0.03 eV/Å unless a doubt says otherwise, by our optimiser, in which a learned potential only chooses the next point. Each energy is then a single point with a search for lower electronic states, magnetic ones included. The values in HSE06-D3(BJ), rev-vdW-DF2, RPBE and ωB97M-V are such single points on r²SCAN+rVV10's structures, and not those methods' own minima or saddles. RPBE has no dispersion term, so can put a state that dispersion binds, as it does a large adsorbed molecule, far too high.", "search": "Each changed surface was searched with the potential PET-MAD-S 1.6, learned from r²SCAN without spin, with D3(BJ) added, in 144 to 480 relaxations from random starts, short hot dynamics, ligands placed anew and hops of anions. Only forms in which every ligand is whole and bonded to the reacting atom, and no other metal atom has moved by over 1.6 Å, were counted. Those counts include a deeper search, from new starts and with more moves of anions, for the surface without its Ga atom and 3 F. The vacancy was also searched without the limit on moves. More starts were then made from these states' forms and their relatives' (with other ligands, or more or fewer, on this slab or a like one), and most were first relaxed and ranked with a second learned potential. Such a start led DFT to the given form of [the surface without its Ga atom and 3 F, with its other metal atoms free to change sites]. This record's counts and times leave out that ranking, and the starts that weren't kept. Molecules' shapes and spins were searched with the learned potential OrbMol-v2. DFT relaxed the lowest one or few of each, and its own lowest is given. A lower form may exist.", "crystal": "The bulk crystal is GaF₃ in the space group R-3c, relaxed in r²SCAN+rVV10, with a 5×5×5 mesh of k-points."}, "known_errors": ["This sort of step hasn't been checked against measurements on surfaces.", "A search with twice the effort and another seed led DFT to a form of one of the changed surfaces over 0.1 eV lower in 11 of 46 repeated cases (by up to 1.33 eV). Those repeats were made without any deeper search. On halides, slabs with 1.5 to 2.1 times the atoms changed 12 cases' energies by 0.076 eV on average (2.1% of their mean size), and by at most 0.22. VASP, on the same structures and where it found the same total moments, changed 26 cases' energies by 0.035 eV on average (1.3% of their mean size), and by at most 0.18. A finer k-mesh changed 24 cases' energies by 0.007 eV on average (0.2% of their mean size), and by at most 0.08.", "With two or more ligands on the atom, one search alone can miss a far lower form. ", "Molecules and crystals passed our check of the changes between like cases, against measured or tabulated enthalpies, which include the vibrations that these energies lack. r²SCAN+rVV10's mean errors, with their shares of the enthalpies' mean size, were 0.17 eV (5%) for 19 sublimations of halides, 0.10 eV (9%) for 13 gaseous dimers and adducts, 0.31 eV (33%) for 9 gas reactions that each exchange two to four F for Cl (half of it from InF₃ alone) and 0.33 eV (35%) for 4 reactions that form gaseous acetylacetonates. In the first two groups its values mostly lie above the enthalpies. On r²SCAN+rVV10's structures the four shares were 4, 8, 50 and 52% in HSE06-D3(BJ); 11, 10, 39 and 46% in rev-vdW-DF2; 43, 42, 41 and 53% in RPBE; 4, 5, 35 and 24% in ωB97M-V.", "Energies are electronic ones, extrapolated to no smearing, with no zero-point, thermal or entropy terms and no spin–orbit coupling. They hold for this slab and coverage, and the slab's size wasn't varied for this case.", "These are differences between minima. No barrier was calculated, nor any decomposition of the ligands, and each gas is the one written molecule, though some would condense or form larger ones."], "values": [{"quantity": "energy for the atom to leave as its plain halide", "definition": "[the starting surface] → [the surface without its Ga atom and 3 F] + GaF₃", "eV": {"r²SCAN+rVV10": 4.76, "HSE06-D3(BJ)": 4.23, "rev-vdW-DF2": 3.73, "RPBE": 2.28, "ωB97M-V": 4.55}, "agreement": "The 4 methods with dispersion agree on the sign, and span 1.03 eV, or 22% of r²SCAN+rVV10's value. RPBE, without dispersion, has the same sign as r²SCAN+rVV10."}, {"quantity": "energy of the whole removal from this site", "definition": "[the starting surface] + 2 PEt₃ → [the surface without its Ga atom and 3 F] + GaF₃(PEt₃)₂", "eV": {"r²SCAN+rVV10": 1.93, "HSE06-D3(BJ)": 1.57, "rev-vdW-DF2": 1.25, "RPBE": 0.6, "ωB97M-V": 1.97}, "agreement": "The 4 methods with dispersion agree on the sign, and span 0.72 eV, or 37% of r²SCAN+rVV10's value. RPBE, without dispersion, has the same sign as r²SCAN+rVV10."}, {"quantity": "energy of the vacancy's healing", "definition": "[the surface without its Ga atom and 3 F] → [the surface without its Ga atom and 3 F, with its other metal atoms free to change sites]", "eV": {"r²SCAN+rVV10": -1.06, "HSE06-D3(BJ)": -1.05, "rev-vdW-DF2": -1.06, "RPBE": -1.36, "ωB97M-V": -1.1}, "agreement": "The 4 methods with dispersion agree on the sign, and span 0.05 eV, or 5% of r²SCAN+rVV10's value. RPBE, without dispersion, has the same sign as r²SCAN+rVV10."}, {"quantity": "energy of the whole removal from the bulk crystal", "definition": "[one Ga atom's share of the bulk crystal] + 2 PEt₃ → GaF₃(PEt₃)₂", "eV": {"r²SCAN+rVV10": 0.1, "HSE06-D3(BJ)": -0.13, "rev-vdW-DF2": -0.27, "RPBE": -0.54, "ωB97M-V": 0.18}, "agreement": "The 4 methods with dispersion disagree on the sign, and span 0.45 eV. RPBE, without dispersion, has the opposite sign to r²SCAN+rVV10."}], "notes": ["In 144 relaxations, from the site as it was prepared, the potential found no minimum for the Ga atom with 2 PEt₃ on it, or for a state on the way to it. Most often a ligand was no longer bonded to the reacting atom. So the values that need it aren't given.", "In the search for the surface with 1 PEt₃ on its Ga atom, the learned potential met a form 0.22 eV below its own lowest, in which a ligand broke up or bonded to another atom than a metal's, and which DFT didn't calculate. That form was passed over, so the state may be metastable.", "The energies of leaving and removal are to the vacancy at the atom's own site. Adding the energy of healing gives them once its neighbours have moved."], "states": {"about": "All of these are r²SCAN+rVV10's, unless a key names another method. An atom's number is its place in the cell, and a bonded neighbour is any atom within about 1.3 times the sum of the covalent radii. A slab's gap and edges are those of the whole thin slab at its k-points, surface states and underside included, so they aren't the material's own. Where a molecule has no bound empty level, its LUMO is a state of its box. The dipole is the whole cell's, and is positive where its positive end is on top. Numbers differ from state to state. Positions are those of the reacting atom, its ligands and their bonded neighbours, or of the atoms around a vacancy, with the vacuum along +z.", "each": [{"state": "the starting surface", "formula": "Ga₄₈F₁₄₄", "bonded_neighbours_Å": {"Ga44": "F173 1.83, F96 1.84, F172 1.84, F171 1.85, F175 1.85"}, "bonds_that_tie_it_to_the_surface_Å": {"Ga44": [1.83, 1.84, 1.84, 1.85, 1.85]}, "bader_charges_e": {"Ga44": 2.23}, "gap_eV": {"r²SCAN+rVV10": 4.49, "HSE06-D3(BJ)": 6.03}, "band_edges_from_the_vacuum_eV": {"r²SCAN+rVV10": {"highest_filled": -10.25, "lowest_empty": -5.76}, "HSE06-D3(BJ)": {"highest_filled": -11.43, "lowest_empty": -5.4}}, "dipole_e_Å": 0.0, "positions_Å": "Ga44 1.17 7.77 14.68; F96 -0.48 7.32 15.37; F171 2.97 8.10 14.45; F172 1.01 9.45 15.44; F173 0.60 8.18 12.99; F175 1.55 5.98 14.48"}, {"state": "the surface with 1 PEt₃ on its Ga atom", "formula": "Ga₄₈PC₆H₁₅F₁₄₄", "other_starts_relaxed_by_dft_lie_higher_by_eV": [0.1, 0.1], "bonded_neighbours_Å": {"Ga44": "F96 1.91, F171 1.92, F175 1.94, F172 1.94, F173 2.01, P193 2.42"}, "bonds_that_tie_it_to_the_surface_Å": {"Ga44": [1.91, 1.92, 1.94, 1.94, 2.01]}, "ligands'_bonds_to_metal_atoms_Å": ["PEt₃: P193–Ga44 2.42"], "rise_from_its_starting_place_Å": 0.44, "bader_charges_e": {"Ga44": 1.95, "P193": 1.61, "sum over the ligands": 0.51}, "gap_eV": {"r²SCAN+rVV10": 3.25, "HSE06-D3(BJ)": 4.19}, "dipole_e_Å": 1.33}, {"state": "PEt₃", "formula": "PC₆H₁₅", "other_starts_relaxed_by_dft_lie_higher_by_eV": [0.1], "bader_charges_e": {"P1": 1.51}}, {"state": "the surface without its Ga atom and 3 F", "formula": "Ga₄₇F₁₄₁", "other_starts_relaxed_by_dft_lie_higher_by_eV": [0.08, 0.1, 0.12, 0.19], "bonded_neighbours_Å": {"F170": "Ga40 1.77", "F172": "Ga44 1.72", "F95": "Ga15 1.73", "Ga47": "F180 1.72, F158 1.84, F173 1.89, F166 1.92, F76 1.93", "Ga44": "F172 1.72, F168 1.85, F169 1.89, F98 1.91, F171 1.92", "Ga45": "F179 1.72, F140 1.83, F127 1.86, F148 1.94, F167 1.97", "Ga31": "F174 1.86, F138 1.87, F141 1.90, F139 1.91, F137 1.92, F140 1.94"}, "gap_eV": {"r²SCAN+rVV10": 4.33, "HSE06-D3(BJ)": 5.87}, "dipole_e_Å": 0.64, "positions_Å": "Ga31 8.52 7.81 14.83; Ga44 1.09 4.17 14.93; Ga45 5.00 7.67 15.12; Ga47 1.45 11.27 14.92; F95 12.64 7.85 16.36; F170 0.66 8.26 12.97; F172 1.39 5.84 15.25"}, {"state": "GaF₃(PEt₃)₂", "formula": "GaP₂C₁₂H₃₀F₃", "other_starts_relaxed_by_dft_lie_higher_by_eV": [0.08], "bonded_neighbours_Å": {"Ga1": "F3 1.82, F2 1.83, F4 1.83, P27 2.44, P5 2.44"}, "bader_charges_e": {"Ga1": 1.83, "F2": -0.78, "F3": -0.78, "F4": -0.78, "P5": 1.67, "P27": 1.69}, "homo_lumo_gap_eV": {"r²SCAN+rVV10": 5.73, "HSE06-D3(BJ)": 6.04}, "positions_Å": "Ga1 10.43 11.49 9.22; F2 9.89 11.42 7.48; F3 9.21 11.91 10.51; F4 12.17 11.15 9.68; P5 11.07 13.83 8.92; C6 9.89 14.84 7.95; C7 8.44 14.40 8.14; C8 12.67 13.98 8.04; C9 12.74 13.10 6.80; C10 11.37 14.75 10.48; C11 10.10 14.99 11.30; H12 10.03 15.89 8.21; H13 10.18 14.72 6.90; H14 8.13 14.43 9.18; H15 8.31 13.38 7.79; H16 7.77 15.05 7.57; H17 12.84 15.03 7.80; H18 13.43 13.68 8.76; H19 13.69 13.25 6.29; H20 11.94 13.32 6.09; H21 12.66 12.05 7.07; H22 11.86 15.69 10.23; H23 12.08 14.14 11.04; H24 10.36 15.45 12.26; H25 9.58 14.05 11.49; H26 9.42 15.67 10.79; P27 9.90 9.13 9.49; C28 8.12 8.86 9.81; C29 7.25 9.38 8.67; C30 10.32 8.14 8.01; C31 9.92 6.66 8.05; C32 10.77 8.34 10.89; C33 10.66 9.16 12.17; H34 7.90 9.41 10.72; H35 7.94 7.80 10.00; H36 6.19 9.28 8.92; H37 7.46 10.43 8.47; H38 7.43 8.83 7.74; H39 9.86 8.66 7.17; H40 11.40 8.26 7.88; H41 10.40 6.14 8.87; H42 10.22 6.17 7.12; H43 8.85 6.54 8.15; H44 10.39 7.32 11.03; H45 11.82 8.26 10.58; H46 11.09 10.15 12.02; H47 9.63 9.29 12.48; H48 11.20 8.67 12.98"}, {"state": "GaF₃", "formula": "GaF₃", "bonded_neighbours_Å": {"Ga1": "F4 1.72, F2 1.72, F3 1.72"}, "bader_charges_e": {"Ga1": 2.07, "F4": -0.69}}, {"state": "the surface without its Ga atom and 3 F, with its other metal atoms free to change sites", "formula": "Ga₄₇F₁₄₁", "other_starts_relaxed_by_dft_lie_higher_by_eV": [0.74, 0.94, 0.95, 1.15, 1.26], "bonded_neighbours_Å": {"F172": "Ga45 1.95, Ga44 1.96", "Ga45": "F95 1.85, F170 1.86, F169 1.90, F172 1.95, F97 1.98, F96 1.99", "F169": "Ga45 1.90, Ga47 1.97", "F170": "Ga45 1.86, Ga40 1.89", "F95": "Ga45 1.85, Ga15 1.92", "Ga15": "F174 1.71, F179 1.89, F99 1.90, F177 1.91, F95 1.92", "Ga31": "F139 1.72, F138 1.84, F137 1.90, F166 1.91, F127 2.01", "Ga16": "F102 1.85, F101 1.87, F100 1.89, F177 1.90, F99 1.91, F98 1.93"}, "gap_eV": {"r²SCAN+rVV10": 4.44, "HSE06-D3(BJ)": 5.98}, "dipole_e_Å": 0.3}]}, "run_times": ["r²SCAN+rVV10 relaxation in our DFT code, with the learned potential PET-MAD choosing the steps, 15 runs (188 to 214 atoms): 59 to 498 s each on 16 vCPUs (AMD EPYC, AMD EPYC 9755, Intel Xeon).", "r²SCAN+rVV10 single point in our DFT code, with a search for lower electronic states, 15 runs (188 to 214 atoms): 98 to 435 s each on 16 vCPUs (AMD EPYC, AMD EPYC 9755, Intel Xeon).", "search for low forms with the learned potential PET-MAD and D3(BJ), 6 runs (188 to 214 atoms): 1,731 to 4,671 s each on 16 vCPUs (AMD EPYC, Intel Xeon).", "search for low forms with the learned potential PET-MAD and D3(BJ) (192 atoms): 2,441 s on 32 vCPUs (Intel Xeon).", "rev-vdW-DF2 single point in our DFT code, with a search for lower electronic states, 4 runs (188 to 214 atoms): 71 to 220 s each on 16 vCPUs (AMD EPYC, AMD EPYC 9755).", "RPBE single point in our DFT code, with a search for lower electronic states, 4 runs (188 to 214 atoms): 50 to 176 s each on 16 vCPUs (AMD EPYC, AMD EPYC 9755).", "HSE06-D3(BJ) single point in our DFT code, with a search for lower electronic states, 2 runs (188 to 192 atoms): 20 to 21 s each on one H200.", "ωB97M-V single point in our DFT code, with a search for lower electronic states (192 atoms): 58 s on one H200.", "HSE06-D3(BJ) single point in our DFT code, with a search for lower electronic states (214 atoms): 1,187 s on 16 vCPUs (Intel Xeon 6975P-C).", "a run of our DFT code that needed more memory, 2 runs (48 to 214 atoms): 191 to 945 s each on 16 vCPUs (AMD EPYC, AMD EPYC 9755).", "ωB97M-V single point in our DFT code, with a search for lower electronic states, 3 runs (188 to 214 atoms): 59 to 80 s each on one H100.", "search for a molecule's low forms with the learned potential OrbMol-v2, 3 runs (4 to 48 atoms): 16 to 314 s each on 8 vCPUs (AMD EPYC, Intel Xeon).", "r²SCAN+rVV10 relaxation of a molecule in our DFT code, with the learned potential OrbMol-v2 choosing the steps, 5 runs (4 to 48 atoms): 16 to 98 s each on 16 vCPUs (AMD EPYC).", "r²SCAN+rVV10 single point of a molecule in our DFT code, with a search for lower electronic states, 3 runs (4 to 22 atoms): 29 to 63 s each on 8 vCPUs (AMD EPYC).", "rev-vdW-DF2 single point of a molecule in our DFT code, with a search for lower electronic states, 2 runs (4 to 22 atoms): 20 to 40 s each on 8 vCPUs (AMD EPYC).", "RPBE single point of a molecule in our DFT code, with a search for lower electronic states, 2 runs (4 to 22 atoms): 10 to 18 s each on 8 vCPUs (AMD EPYC).", "HSE06-D3(BJ) single point of a molecule in our DFT code, with a search for lower electronic states (22 atoms): 15 s on one H200.", "ωB97M-V single point of a molecule in our DFT code, with a search for lower electronic states (22 atoms): 21 s on one H200.", "r²SCAN+rVV10 single point of a molecule in our DFT code, with a search for lower electronic states, 2 runs (48 atoms): 140 to 157 s each on 16 vCPUs (Intel Xeon).", "rev-vdW-DF2 single point of a molecule in our DFT code, with a search for lower electronic states (48 atoms): 53 s on 16 vCPUs (AMD EPYC).", "RPBE single point of a molecule in our DFT code, with a search for lower electronic states (48 atoms): 31 s on 16 vCPUs (AMD EPYC).", "HSE06-D3(BJ) single point of a molecule in our DFT code, with a search for lower electronic states (48 atoms): 167 s on 16 vCPUs (Intel Xeon).", "ωB97M-V single point of a molecule in our DFT code, with a search for lower electronic states (48 atoms): 30 s on one H100.", "HSE06-D3(BJ) single point of a molecule in our DFT code, with a search for lower electronic states (4 atoms): 23 s on 8 vCPUs (AMD EPYC).", "ωB97M-V single point of a molecule in our DFT code, with a search for lower electronic states (4 atoms): 61 s on 8 vCPUs (AMD EPYC).", "HSE06-D3(BJ) single point in our DFT code, with a search for lower electronic states (188 atoms): 21 s on one H100.", "r²SCAN+rVV10 single point of the bulk crystal in our DFT code, with a search for lower electronic states (8 atoms): 5 s on 16 vCPUs (AMD EPYC).", "rev-vdW-DF2 single point of the bulk crystal in our DFT code, with a search for lower electronic states (8 atoms): 5 s on 16 vCPUs (AMD EPYC).", "RPBE single point of the bulk crystal in our DFT code, with a search for lower electronic states (8 atoms): 4 s on 16 vCPUs (AMD EPYC).", "HSE06-D3(BJ) single point of the bulk crystal in our DFT code, with a search for lower electronic states (8 atoms): 56 s on 16 vCPUs (AMD EPYC).", "ωB97M-V single point of the bulk crystal in our DFT code, with a search for lower electronic states (8 atoms): 18 s on one H200."]}